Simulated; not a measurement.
{"formula": "CaMgPd2Ga2", "space_group": "P-3m1", "property": "Bader charges", "method": {"name": "r²SCAN, with Bader's analysis of the density", "program": "our DFT code", "known_error": "In our tests on over 100 crystals, our DFT code's and VASP's mean charges of an element differed by 0.01 e in the median, and by about 0.3 e at most, in perchlorates, where our DFT code's match a calculation with all the electrons."}, "notes": ["A Bader charge is not an oxidation state: in a salt it's usually smaller, and in an alloy it also counts how the atoms share the space.", "Our own script averages the atoms' charges, and gives any maximum of the density on a bond between two like atoms of a non-metal or metalloid to those atoms.", "Electrons between the atoms, as in an electride, count as an atom's unless the density has a maximum there."], "values": {"mean_charges_e": {"Ca": 1.44, "Mg": 1.59, "Pd": -1.31, "Ga": -0.2}, "mean_basin_volumes_Å3": {"Ca": 14.7, "Mg": 5.8, "Pd": 26.2, "Ga": 20.7}}, "structure": {"cell": {"a": 4.367, "c": 6.927}, "sites": [["Ca", "1a", 0, 0, 0], ["Mg", "1b", 0, 0, 0.5], ["Pd", "2d", "1/3", "2/3", 0.3198], ["Ga", "2d", "1/3", "2/3", 0.7086]], "relaxed_in": "r²SCAN", "starting_structure": "a calculated one from the Alexandria database"}, "ground_state": {"method": "r²SCAN", "program": "our DFT code", "energy_above_hull_meV_per_atom": 11, "magnetic_order": "none"}, "run_times": {"this_property": ["Our DFT code, r²SCAN single point with Bader charges (6 atoms, 847 k-points): 18 s on 4 vCPUs (AMD EPYC)."]}}